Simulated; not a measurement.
{"guest": "Ga", "face": "Ni(111)", "about": "Ga in place of Ni, from the face inwards. That bears on whether it gathers at the face of a growing film of Ni, or is buried in it.", "method": "Plane-wave PAW DFT in VASP 6.6.1, with its usual datasets at 450 eV. rev-vdW-DF2 made the structures, from the proposals of the learned potential PET-MAD. RPBE, BEEF-vdW and r²SCAN+rVV10 are single points on those, with all lengths scaled to each one's own lattice. The face is an ideal one, in a small cell with no other defect, and energies are electronic unless they say otherwise. The slab is Ni54, 10.1 Å thick with its lowest 18 atoms held, in a cell of 0.48 nm² by 23.6 Å. Its k-mesh is 3×3 for structures and 5×5 for energies, which are extrapolated from a Gaussian smearing of 0.2 eV, and have a dipole correction. The slab is a ferromagnet in every run, and rev-vdW-DF2's nonlocal term has its form for spin. Against rev-vdW-DF2's, lengths are +1.8% in RPBE, +1.2% in BEEF-vdW, -0.6% in r²SCAN+rVV10. The guest is counted from GaH3 less 3/2 H2, in the gas, and the atom that it replaces from ferromagnetic solid Ni.", "search": "One Ni atom was replaced in each of 3 of its planes. At each site, PET-MAD relaxed 32 starts up to 1.5 Å off the site, and DFT the lowest one or two that stayed within 2.4 Å of it and left the other atoms on theirs. Any structure in which whole planes of the film had slid was set aside, even if lower, since these values are for the unfaulted film. The guest may be lower between the atoms, on top of the face, or where a neighbour has filled the site, none of which is sought here, and nor is any barrier.", "known_errors": ["Our check against measurements, mostly quoted ones, had only lone atoms in pure metals, with no halogen and only two on a lattice site. It added the interstitials' zero-point energies. For the deepest H's energy against the enthalpy of solution in the bulk, in 14 cases (H), rev-vdW-DF2 was off by a mean 0.11 eV (24% of their mean size), and by 21% in the changes between them, which met our mark. The first figure is 42% in RPBE, 52% in BEEF-vdW and 23% in r²SCAN+rVV10. For the face's state against the deepest, beside the enthalpy of segregation, in 15 cases (C, S, Si and H), rev-vdW-DF2 was off by a mean 0.29 eV (23% of their mean size), and by 56% in the changes between them, which missed our mark. The first figure is 25% in RPBE, 25% in BEEF-vdW and 30% in r²SCAN+rVV10. Those on a lattice site were off by 0.70 eV (50%) and 0.75 eV (79%), against measurements that we had marked beforehand as weak.", "In random samples, the differences between a case's states and tops moved by a mean 0.01 eV (1% of their mean size) and at most 0.10 eV, in 174 cases, with two more k-points each way in rev-vdW-DF2. Lone atoms' formation energies then moved by a mean 0.01 eV (1% of their mean size) and at most 0.14 eV, in 171 cases. The Bader charges' grid wasn't tested.", "Our DFT code, a second code with its own datasets, differed on the energies between states and tops by a mean 0.02 eV (1% of their mean size) and at most 0.14 eV, in 122 cases, and in r²SCAN+rVV10 by a mean 0.02 eV (1% of their mean size) and at most 0.15 eV, in 122 cases. It didn't repeat the formation energies.", "On lattice sites, a larger slab moved those differences in rev-vdW-DF2 by a mean 0.11 eV (13% of their mean size) and at most 0.53 eV, in 18 cases, and the formation energies by a mean 0.09 eV (5% of their mean size) and at most 0.59 eV, in 20 cases.", "Between the atoms, a larger slab moved those differences in rev-vdW-DF2 by a mean 0.08 eV (4% of their mean size) and at most 0.37 eV, in 9 cases, and the formation energies by a mean 0.05 eV (4% of their mean size) and at most 0.20 eV, in 9 cases.", "With three times the starts, on the same potential, 1 of 119 states and 1 of 15 tops were new or over 0.05 eV lower."], "sites": [{"site_under_the_outermost_atoms_Å": 0.0, "the_guest_lies": "in the site", "formation_energy_eV": {"rev-vdW-DF2": -3.07, "RPBE": -2.57, "BEEF-vdW": -2.81, "r²SCAN+rVV10": -3.04, "range": "0.50 eV, 17% of their mean size", "signs": "agree"}, "energy_over_that_at_4.0_Å_eV": {"rev-vdW-DF2": -0.61, "RPBE": -0.53, "BEEF-vdW": -0.53, "r²SCAN+rVV10": -0.53, "range": "0.08 eV, 15% of their mean size", "signs": "agree"}, "in_rev-vdW-DF2": {"move_off_the_site_Å": 0.21, "height_over_the_clean_face's_outermost_atoms_Å": 0.21, "nearest_neighbours_Å": {"Ni": [2.49, 2.49, 2.49, 2.49, 2.49, 2.49, 2.62, 2.62, 2.62]}, "bader_charge_e": 0.31, "largest_move_of_a_film_atom_Å": 0.01, "change_of_the_cell's_moment_μB": -1.9, "it_and_its_neighbours_Å": "Ga 0.00 0.00 0.21; Ni 1.24 -2.15 0.00; Ni 2.48 0.00 0.00; Ni -1.24 -2.15 0.00; Ni -1.24 2.15 0.00; Ni -2.48 0.00 0.00; Ni 1.24 2.15 0.00; Ni -1.23 0.71 -1.99; Ni 1.23 0.71 -1.99; Ni 0.00 -1.42 -1.99"}}, {"site_under_the_outermost_atoms_Å": 2.0, "the_guest_lies": "in the site", "formation_energy_eV": {"rev-vdW-DF2": -2.52, "RPBE": -2.09, "BEEF-vdW": -2.34, "r²SCAN+rVV10": -2.55, "range": "0.46 eV, 19% of their mean size", "signs": "agree"}, "energy_over_that_at_4.0_Å_eV": {"rev-vdW-DF2": -0.06, "RPBE": -0.05, "BEEF-vdW": -0.05, "r²SCAN+rVV10": -0.04, "range": "0.02 eV, of values near zero", "signs": "agree"}, "in_rev-vdW-DF2": {"move_off_the_site_Å": 0.02, "height_over_the_clean_face's_outermost_atoms_Å": -1.97, "nearest_neighbours_Å": {"Ni": [2.48, 2.48, 2.48, 2.48, 2.48, 2.48, 2.48, 2.48, 2.48, 2.5, 2.5, 2.5]}, "bader_charge_e": 0.47, "largest_move_of_a_film_atom_Å": 0.05, "change_of_the_cell's_moment_μB": -2.4, "it_and_its_neighbours_Å": "Ga 0.00 0.00 -1.97; Ni -1.24 -0.71 0.05; Ni 1.24 -0.71 0.05; Ni 0.00 1.43 0.05; Ni 1.24 -2.15 -1.97; Ni 2.48 0.00 -1.97; Ni -1.24 -2.15 -1.97; Ni -2.48 0.00 -1.97; Ni 1.24 2.15 -1.97; Ni -1.24 2.15 -1.97; Ni 0.00 -1.43 -4.01; Ni 1.24 0.72 -4.01; Ni -1.24 0.72 -4.01"}}, {"site_under_the_outermost_atoms_Å": 4.0, "the_guest_lies": "in the site", "formation_energy_eV": {"rev-vdW-DF2": -2.46, "RPBE": -2.04, "BEEF-vdW": -2.29, "r²SCAN+rVV10": -2.51, "range": "0.47 eV, 20% of their mean size", "signs": "agree"}, "in_rev-vdW-DF2": {"move_off_the_site_Å": 0.02, "height_over_the_clean_face's_outermost_atoms_Å": -3.99, "nearest_neighbours_Å": {"Ni": [2.48, 2.48, 2.48, 2.48, 2.48, 2.48, 2.5, 2.5, 2.5, 2.5, 2.5, 2.5]}, "bader_charge_e": 0.43, "largest_move_of_a_film_atom_Å": 0.05, "change_of_the_cell's_moment_μB": -2.2, "it_and_its_neighbours_Å": "Ga 0.00 0.00 -3.99; Ni 1.24 -2.15 -3.99; Ni 2.48 0.00 -3.99; Ni -1.24 -2.15 -3.99; Ni 1.24 2.15 -3.99; Ni -2.48 0.00 -3.99; Ni -1.24 2.15 -3.99; Ni 0.00 1.44 -1.95; Ni -1.24 -0.72 -1.95; Ni 1.24 -0.72 -1.95; Ni 0.00 -1.43 -6.03; Ni 1.24 0.72 -6.03; Ni -1.24 0.72 -6.03"}}], "run_times": ["rev-vdW-DF2 single points on a crystal at several volumes in VASP (1 atoms): 356 s on 16 vCPUs (AMD EPYC).", "RPBE single points on a crystal at several volumes in VASP (1 atoms): 41 s on 16 vCPUs (AMD EPYC).", "BEEF-vdW single points on a crystal at several volumes in VASP (1 atoms): 380 s on 16 vCPUs (AMD EPYC).", "r²SCAN+rVV10 single points on a crystal at several volumes in VASP (1 atoms): 106 s on 16 vCPUs (AMD EPYC).", "a search with the learned potential PET-MAD, 4 runs (54 atoms): 31 to 63 s each on 16 vCPUs (AMD EPYC, Intel Xeon).", "rev-vdW-DF2 relaxation of a slab in VASP, with the learned potential PET-MAD choosing the steps, 5 runs (54 atoms): 1,808 to 2,284 s each on 16 vCPUs (AMD EPYC).", "rev-vdW-DF2 single point on a slab in VASP, with Bader's charges by critic2, 4 runs (54 atoms): 2,911 to 4,289 s each on 16 vCPUs (AMD EPYC).", "RPBE, BEEF-vdW and r²SCAN+rVV10 single points on a slab in VASP, 4 runs (54 atoms): 8,952 to 14,070 s each on 16 vCPUs (AMD EPYC).", "rev-vdW-DF2 relaxation of a molecule, and its single points in four functionals, in VASP, 2 runs (2 to 4 atoms): 132 to 321 s each on 16 vCPUs (AMD EPYC)."]}